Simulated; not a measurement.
{"formula": "YCuS2", "space_group": "Pnma", "property": "point defect", "of": {"defect": "F on S's site", "site": ["S", "4c", 0.2979, 0.25, 0.2562]}, "method": {"name": "r²SCAN supercell at one k-point, searched from several starting structures in PBEsol, corrected for its size, and set against HSE06's band edges", "program": "VASP 6.6.1, with our DFT code for the band edges and the permittivity, and pydefect 0.10.1 for the correction", "known_error": "Twenty donors' levels were 0.15 eV from measured ones on average, but the seven deeper than 0.1 eV were 0.4 off and the worst 1.4; formation energies were 0.5 eV off for Schottky and Frenkel pairs, nearly all in halides, and a like calculation of neutral oxygen vacancies was 0.8 eV off."}, "notes": ["F₂ is taken as no richer than at 1000 K and 1 bar, and all else is at 0 K.", "The remaining notes are on the crystal's structure and ground state.", "r²SCAN puts Cu's and Ag's filled d levels too high, so such a compound's gap is typically 0.6 to 1.1 eV too narrow, and can close."], "caution": "Some of these results are doubtful; see the notes after them.", "values": {"host_band_gap_eV": 2.67, "stable_charges": [1, -1], "further_charges_may_be_stable": true, "transition_levels": [{"charges": "+1/-1", "above_valence_band_eV": 2.35, "below_conduction_band_eV": 0.32}], "formation_energy_with_fermi_level_at_valence_band_top_eV": {"+1": 0.12, "-1": 4.82}, "formation_energy_with_fermi_level_in_mid_gap_eV": 1.46, "growth_for_these_energies": {"favours_the_defect": "most", "chemical_potentials_from_elements_at_0_K_eV": {"F": -4.32, "S": -0.69}, "in_equilibrium_with": ["elemental Cu", "solid YSF from the Materials Project"]}}, "structure": {"cell": {"a": 13.454, "b": 3.946, "c": 6.245}, "sites": [["Y", "4c", 0.1345, 0.25, 0.0023], ["Cu", "4c", 0.4565, 0.25, 0.1218], ["S", "4c", 0.2979, 0.25, 0.2562], ["S", "4c", 0.4612, 0.25, 0.7461]], "relaxed_in": "r²SCAN", "starting_structure": "a measured one from the Crystallography Open Database"}, "ground_state": {"method": "r²SCAN", "program": "our DFT code", "energy_above_hull_meV_per_atom": 0, "magnetic_order": "none"}, "notes_on_the_results": {"notes": ["Charges from +1 to −1 were calculated, in a supercell of 64 atoms whose images lie 10.1 Å apart. There, at one mean-value k-point, away from Γ, VASP relaxed ten defect structures with PBEsol, and then, with r²SCAN, the best at each charge that the defect held. A relaxation stops, often at its first step in the second functional, once it is predicted to gain under 4 meV more in the first or 8 meV in the second, and that gain is counted. One that runs out of steps may have up to 50 meV left. The size correction (after Kumagai and Oba) uses a static permittivity of 13.3 to 16.0 by axis. Of two sites it is on the one that is lowest at a charge of +1, by 0.38 eV in PBEsol. Its other charges were started only there, and on another site its levels may differ.", "Aligned by the mean electrostatic potential, HSE06's valence-band top lies 0.65 eV below r²SCAN's, and its conduction-band bottom 0.10 eV above r²SCAN's, whose gap is 1.92 eV with the supercell's settings. Unless it is said below, a deep level stays put while those edges move, so its depth changes by that edge's shift.", "The level (+1/−1) is where those two charges cross, but the charge 0 may be stable between them, since the search for a trapped electron found only one that has at most a quarter of its orbital on any one atom, and whose depth this method can't give. The charge of −1 may not be stable at all, since the state at a charge of 0 may lie lower.", "At a charge of +1, it has 2 Y at 2.23 Å, where S had 1 Cu at 2.29 Å and 3 Y at 2.66 to 2.71 Å (of which 1 Y is now 3.40 Å away and 1 Cu is now 3.10 Å away), and lies 0.6 Å off the site, and one Cu atom has moved 0.7 Å away from the defect's site. At a charge of −1, it has 2 Y at 2.18 to 2.25 Å, where S had 1 Cu at 2.29 Å and 3 Y at 2.66 to 2.71 Å (of which 1 Y is now 3.40 Å away and 1 Cu is now 3.14 Å away), and lies 1.1 Å off the site.", "These further numbers aren't settled. A state at a charge of 0 isn't counted, since a carrier might trap itself more deeply. If it is counted, then by r²SCAN's own states, at +1, 0 and −1, the metastable (+1/0) lies 0.15 eV below the conduction-band bottom. At a charge of 0 the search for a trapped electron found one that is bound by 0.03 eV, but only 20% of it lies on its leading atom. The distortion that traps the electron costs 0.45 eV, so that its light would peak at 2.19 eV.", "Only the nearest neighbours are listed, so longer bonds may be left out. HSE06 often makes so wide a gap too narrow, by a few tenths of an eV or, in the widest, by over 2 eV, so levels may lie further from one edge or both than is given, and one just inside the true gap may be missed. The edges' error also passes into the formation energies of charged states, and of those with a shallow or localised carrier.", "Another form of this crystal is 1 meV per atom lower, so this one may be unstable to a distortion that this supercell can't hold."]}, "run_times": {"this_property": ["Our DFT code, r²SCAN single point (16 atoms, 30 k-points): 10 s on 4 vCPUs (AMD EPYC).", "Our DFT code, HSE06 single point with band energies (16 atoms, 30 k-points, bands at 4 k-points): 1.8 min on 16 vCPUs (AMD EPYC).", "Our DFT code, r²SCAN single point with band energies (16 atoms, 64 k-points, bands at 4 k-points): 16 s on 4 vCPUs (AMD EPYC).", "Our DFT code, r²SCAN DFPT Γ-point phonons, permittivity and Born charges with their ground state (16 atoms, 48 k-points, further k-points of its own for the field's response): 88 s on 16 vCPUs (AMD EPYC).", "pydefect, finite-size charge corrections, 13 runs: 2 to 3 s each on 4 vCPUs, summing to 35 s.", "Its runs, timed or not, include those on the perfect crystal, and any on an element, but not those behind its hull of competing phases."]}}